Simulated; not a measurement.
{"formula": "Tl3GdBr6", "space_group": "C2", "property": "orbital make-up of the electronic states", "method": {"name": "r²SCAN+rVV10, with Löwdin's projections of the states", "program": "our DFT code", "known_error": "In our tests on 61 crystals, our DFT code and VASP agreed within 0.05 eV on a centre and 1 point on a share nine times in ten, but another choice of orbitals often changes a share by 10 to 60% of itself, and typically moves a centre by 0.1 eV, or by 0.3 for an early metal's d and 0.7 for a metal's p."}, "notes": ["Our DFT code projects the states on free atoms' orbitals, made orthogonal by Löwdin's method, and our own script averages over energy, so counts and shares are approximate.", "A shell's centre is the mean energy of the middle 80% of its filled states, over all its element's atoms, and its marks are the means around their 10% and 90% points. Its count includes its share of the bonds, so a formally empty shell has one too.", "r²SCAN puts Gd's filled 4f states about 3 eV too high, and its empty ones too low.", "Energies are from the valence-band top, and states are counted down to −12 eV, or −17 for Tl 6s, Tl 6p, Gd 5d and Br 4p. A shell may have gaps between its marks, so its centre is a mean and needn't be a level. Weight in a distant band can pull a mark far out, and the centre too.", "The shares of the highest filled and the lowest empty state are means over any states that are degenerate with them. Those within 0.3 eV can differ, since a flatter band nearby can outweigh that state.", "The rest of the states lies in shells that aren't named, such as most elements' outer s, or in no orbital, as between the atoms. Most metals' empty p shells aren't projected on, so their neighbours' counts and shares take in part of that weight.", "The d shell of Gd is wide enough to take in part of the neighbours' states, so its weight in the filled states can be too high.", "These states are calculated without spin–orbit coupling, which would split Br 4p, Gd 4f and Tl 6p.", "The remaining notes are on the crystal's structure and ground state.", "Without spin–orbit coupling, the gap in r²SCAN+rVV10 of a halide of Tl or Pb is typically about 10% too narrow.", "With spin–orbit coupling a gap in r²SCAN+rVV10 is usually too narrow, so it needn't be nearer the real one than the gap without.", "r²SCAN+rVV10 can choose the wrong magnetic order, or give one to a crystal that really has none."], "caution": "The crystal's structure or ground state is in some doubt; see the notes after the results.", "structure": {"cell": {"a": 8.029, "b": 13.914, "c": 7.384, "beta": 112.96}, "sites": [["Tl", "2a", 0, 0, 0], ["Tl", "2a", 0, 0.3323, 0], ["Tl", "2b", 0, 0.8444, 0.5], ["Gd", "2a", 0, 0.662, 0], ["Br", "4c", 0.2058, 0.6631, 0.7629], ["Br", "4c", 0.2334, 0.8066, 0.2372], ["Br", "4c", 0.2297, 0.52, 0.2436]], "relaxed_in": "r²SCAN+rVV10", "starting_structure": "a calculated one, made by putting other elements into a structure from the Materials Project or the Crystallography Open Database and relaxing it with the learned potential PET-OMat"}, "values": {"filled_shells": {"Tl 6s": {"electrons_per_atom": 1.9, "centre_eV": -3.42, "lower_mark_eV": -4.8, "upper_mark_eV": -0.3}, "Tl 6p": {"electrons_per_atom": 0.8, "centre_eV": null, "lower_mark_eV": null, "upper_mark_eV": -1.3}, "Gd 5d": {"electrons_per_atom": 1.7, "centre_eV": null, "lower_mark_eV": null, "upper_mark_eV": -1.0}, "Gd 4f": {"electrons_per_atom": 7.1, "centre_eV": -4.19, "lower_mark_eV": -4.2, "upper_mark_eV": -4.1}, "Br 4p": {"electrons_per_atom": 5.4, "centre_eV": -1.7, "lower_mark_eV": -3.0, "upper_mark_eV": -0.7}}, "shares_within_0.3_eV_of_the_valence_band_top_percent": {"Br 4p": 67, "Tl 6s": 28, "Gd 5d": 3, "Tl 6p": 1, "Gd 4f": 1, "the rest": 1}, "shares_within_0.3_eV_of_the_conduction_band_bottom_percent": {"Gd 4f": 98, "Br 4p": 1, "the rest": 1}, "shares_of_the_highest_filled_state_percent": {"Br 4p": 72, "Tl 6s": 25, "Gd 5d": 1, "Tl 6p": 1, "the rest": 1}, "shares_of_the_lowest_empty_state_percent": {"Gd 4f": 96, "Tl 6p": 3, "the rest": 1}, "other_spins_edge_below_the_valence_band_top_eV": 0.06, "other_spins_edge_above_the_conduction_band_bottom_eV": 0.51, "top_and_bottom_have_opposite_spins": true}, "ground_state": {"method": "r²SCAN+rVV10", "program": "our DFT code", "energy_above_hull_meV_per_atom": 73, "magnetic_order": "ferromagnetic", "kind_of_order_is_decided_in_this_method": false}, "notes_on_the_results": {"notes": ["Part of Tl 6p lies far down, among the s bands, which pull its lower mark down to −13.9 eV, and can pull its centre too, which comes out at −4.01 eV, so neither is given as a value.", "Part of Gd 5d lies far down, among the s bands, which pull its lower mark down to −13.5 eV, and can pull its centre too, which comes out at −3.34 eV, so neither is given as a value.", "The remaining notes are on the crystal's structure and ground state.", "Another structure of this formula, one built by analogy with a form of Tl₃YBr₆, in space group P2_1/c, lies 37 meV per atom below the crystal.", "The magnetic order is undecided, since the lowest states are too close to rank with confidence. The spins lie 7.4 Å or more apart and hardly couple, so they would be paramagnetic at all but the lowest temperatures."]}, "run_times": {"this_property": ["Our DFT code, r²SCAN+rVV10 single point with density of states (10 atoms, 4×4×4 k-mesh, 648-point k-mesh for the density of states, spin-polarised): 83 s on 16 vCPUs (AMD EPYC)."]}}